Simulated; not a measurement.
{"formula": "Tl2PbCl2F2", "space_group": "I4/mmm", "property": "band gap", "method": {"name": "HSE06, without phonons or spin–orbit coupling, but for the values that name the coupling", "program": "dft", "known_error": "In our tests on ten halides of Tl or Pb, HSE06 without spin–orbit coupling missed the measured gap by 0.3 eV on average, either way."}, "notes": ["HSE06's band edges were sought on its k-mesh, at points where the ground state's bands lie at or near their edges, and where its own levels pointed to a narrower gap. So a place that symmetry doesn't fix is usually taken from those bands, and is only rough.", "The change that spin–orbit coupling makes to the gap is from HSE06 made self-consistent with it.", "In our tests on five halides of Tl or Pb, HSE06's gap with the coupling was 0.4 to 1.0 eV narrower than the measured one.", "Coordinates of k are in the reciprocal axes of the conventional cell."], "values": {"band_gap_eV": 3.46, "gap_type": "indirect", "valence_top_at": "zone-boundary point k = (0.5, 0.5, 0)", "conduction_bottom_at": "near k = (0.45, 0, 0.45)", "least_direct_gap_eV": 3.66, "least_direct_gap_at": "zone-boundary point k = (0.5, 0.5, 0)", "band_gap_with_spin_orbit_eV": 3.12, "gap_type_with_spin_orbit": "direct, or nearly so", "least_direct_gap_with_spin_orbit_eV": 3.12}, "structure": {"cell": {"a": 4.72, "c": 16.18}, "sites": [["Tl", "4e", 0, 0, 0.3648], ["Pb", "2a", 0, 0, 0], ["Cl", "4e", 0, 0, 0.1792], ["F", "4c", 0, 0.5, 0]], "relaxed_in": "r²SCAN+rVV10", "starting_structure": "a calculated one from the Alexandria database"}, "ground_state": {"method": "r²SCAN+rVV10", "program": "dft", "energy_above_hull_meV_per_atom": 85, "band_gap_eV": 2.85, "band_gap_with_spin_orbit_eV": 2.51, "magnetic_order": "none"}, "run_times": {"this_property": ["HSE06 single point with band energies, 2 runs (7 atoms): 4 s (25 k-points, bands at 3 k-points) and 27 s (75 k-points, bands at 4 k-points) on 16 vCPUs.", "HSE06+SOC single point with band energies (7 atoms, 25 k-points, bands at 3 k-points): 46 s on 16 vCPUs (Intel Xeon).", "Together these used 21 vCPU-minutes."]}}